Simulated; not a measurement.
{"formula": "Ca3TiTa3N8", "space_group": "R-3m", "property": "electric field gradients and quadrupole couplings", "method": {"name": "r²SCAN", "program": "dft", "known_error": "In our tests on 74 crystals, 83 quadrupole couplings of various elements lay typically 10% from the measured ones, and within 25% four times in five, though small ones can be far off."}, "notes": ["The gradients are for atoms at rest. Vzz is the tensor's principal value of largest size. A coupling is the size of eQVzz/h, for the isotope's tabulated quadrupole moment Q (Stone, IAEA, INDC(NDS)-0833, 2021). A site's number counts its element's sites in the structure's order.", "Spin–orbit coupling is left out, which can move the gradients at and beside Ta. In our tests it moved some heavy elements' by next to nothing, and Bi's in Bi₂Se₃ by over half."], "caution": "Some of these results are doubtful; see the notes after them.", "structure": {"cell": {"a": 6.22, "c": 16.745}, "sites": [["Ca", "9d", 0.5, 0, 0.5], ["Ti", "3a", 0, 0, 0], ["Ta", "9e", 0.5, 0, 0], ["N", "6c", 0, 0, 0.2622], ["N", "18h", 0.1657, 0.8343, 0.0657]], "relaxed_in": "r²SCAN", "starting_structure": "a calculated one from the Alexandria database"}, "values": {"sites": {"Ca": {"Vzz_1e21_V_per_m2": -3.51, "asymmetry": 0.18, "isotope": "43Ca", "quadrupole_coupling_size_MHz": 3.46, "highest_NQR_line_MHz": 0.739}, "Ti": {"Vzz_1e21_V_per_m2": -0.02}, "Ta": {"Vzz_1e21_V_per_m2": 11.4, "asymmetry": 0.61, "isotope": "181Ta", "quadrupole_coupling_size_MHz": 871, "highest_NQR_line_MHz": 179}, "N1": {"Vzz_1e21_V_per_m2": -0.13, "asymmetry": 0.0, "Vzz_axis": "along c", "isotope": "14N", "quadrupole_coupling_size_MHz": 0.065, "highest_NQR_line_MHz": 0.048}, "N2": {"Vzz_1e21_V_per_m2": 0.25, "asymmetry": 0.29, "Vzz_axis": "at 78° to its shortest bond (to Ti)", "isotope": "14N", "quadrupole_coupling_size_MHz": 0.124, "highest_NQR_line_MHz": 0.102}}}, "ground_state": {"method": "r²SCAN", "program": "dft", "energy_above_hull_meV_per_atom": 41, "magnetic_order": "none"}, "notes_on_the_results": {"notes": ["By Löwdin's projections, N1's p orbital along the axis of Vzz holds 1.43 electrons, and the two across it 1.43 each on average; N2's p orbital along the axis of Vzz holds 1.41 electrons, and the two across it 1.42 each on average. These counts move charge from anions to cations, so they compare only between sites with like neighbours, and to about 0.03 electron. In our tests an imbalance of under 0.2 electron followed the gradient poorly.", "At Ca, Ti and Ta, a coarser mesh of k-points may change the gradient by up to a quarter, or by 0.04 × 10²¹ V/m² where it is small.", "At Ti the asymmetry comes out as 0.00, and 49Ti's coupling and highest NQR line as 0.129 and 0.028 MHz. Only Vzz is given as a value, and it shows only that the gradient is near zero, since in a metal so small a one may be mostly the k-mesh's noise."]}, "run_times": {"this_property": ["r²SCAN single point with electric field gradients (15 atoms, 10×10×10 k-mesh): 11 s on 16 vCPUs (AMD EPYC).", "r²SCAN single point with electric field gradients (15 atoms, 448 k-points): 18 s on 4 vCPUs (AMD EPYC).", "r²SCAN single point (15 atoms, 448 k-points): 19 s on 4 vCPUs (AMD EPYC).", "Together these used 5.4 vCPU-minutes."]}}